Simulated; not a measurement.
{"formula": "ScNbFe4", "space_group": "F-43m", "property": "magnetic moments under pressure", "method": {"name": "r²SCAN, from cells of slightly less and more volume with the shape and atoms relaxed, at 0 K", "program": "dft", "known_error": "In our tests of r²SCAN on three strongly magnetic metals, the net moment's fall with pressure was within 12% of the measured one in two of them, but three times too small in YFe₂, and in 29 crystals whose d ln m/d ln V was 1 or more, another meta-GGA found no magnetic order in half, and typically differed by a factor of two in the rest."}, "notes": ["The remaining notes are on the crystal's structure and ground state.", "r²SCAN puts the magnetic metals Cr, Fe and Co too low in energy beside many of their compounds, so one that has been made can seem unstable, most of all where that element is among its competing phases.", "r²SCAN can give a metal moments that are too large, or that the real one lacks, and can choose the wrong order."], "values": {"log_moment_slope_with_log_volume": 1.21, "hydrostatic_bulk_modulus_GPa": 136}, "structure": {"cell": {"a": 6.966}, "sites": [["Sc", "4a", 0, 0, 0], ["Nb", "4c", 0.25, 0.25, 0.25], ["Fe", "16e", 0.6251, 0.6251, 0.6251]], "relaxed_in": "r²SCAN", "starting_structure": "a calculated one from the Open Quantum Materials Database"}, "ground_state": {"method": "r²SCAN", "program": "dft", "energy_above_hull_meV_per_atom": 7, "magnetic_order": "ferrimagnetic"}, "notes_on_the_results": {"notes": ["With 2% less and more volume (steps of 0.02 in ln V), and the shape and atoms relaxed, in the same magnetic order, the pressure changes by +2.83 and −2.61 GPa, which is a bulk modulus of 136 GPa.", "The integral of the spin density's size, which is 2.13 μB per atom, changes by −2.47% when squeezed and by +2.37% when stretched, so d ln m/d ln V is 1.21. The net moment changes by −0.148 and +0.141 μB per formula unit."]}, "run_times": {"this_property": ["r²SCAN relaxation in a fixed cell, 3 runs (6 atoms, 1,024 k-points, spin-polarised): from 7 s (1 step) to 13 s (3 steps) on 16 vCPUs (AMD EPYC), summing to 31 s."]}}